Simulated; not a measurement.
{"formula": "Bi2O2S", "space_group": "I4/mmm", "property": "surface energy and band edges", "of": {"face": "(1 0 3)", "termination": "O, with Bi at 0.51 Å beneath it as cut"}, "method": {"name": "r²SCAN on a slab, with HSE06 for the band edges that are marked so", "program": "dft", "known_error": "In our tests on ten faces, ionisation energies were on average 0.4 eV off in HSE06 and 0.8 in r²SCAN, and up to 1.1 and 1.7 too low (MgO), and seven faces' affinities 0.3 and 0.4 eV off on average, and up to 0.9 and 1.2; the surface energy is untested."}, "notes": ["The cut breaks 12.5 Bi–S (3.22 Å) and 6.3 Bi–O (2.30 Å) bonds per nm², for the two new faces together.", "The slab is bare and stoichiometric. A learned potential (PET-OMat) chose its cut and starting positions, from which r²SCAN relaxed it, with its middle held. A reconstruction may have been missed.", "The remaining notes are on the crystal's structure and ground state.", "Without spin–orbit coupling, the gap in r²SCAN of a compound of Pb, Bi or Po can be far wider than the real one, as it is in PbTe and Bi₂Te₃.", "With spin–orbit coupling a gap in r²SCAN is usually too narrow, so it needn't be nearer the real one than the gap without."], "structure": {"cell": {"a": 3.839, "c": 12.029}, "sites": [["Bi", "4e", 0, 0, 0.356], ["O", "4d", 0, 0.5, 0.25], ["S", "2a", 0, 0, 0]], "relaxed_in": "r²SCAN", "starting_structure": "a calculated one from the Alexandria database", "slab": {"atoms": 40, "thickness_A": 22.2, "surface_cell": {"a": 3.84, "b": 8.54, "gamma": 103.0}}}, "values": {"surface_energy_J_per_m2": 0.46, "ionisation_energy_eV": 5.3, "electron_affinity_eV": 4.09, "ionisation_energy_hse06_eV": 5.58, "electron_affinity_hse06_eV": 4.03, "gap_at_face_eV": 1.21, "tensile_surface_stress_averaged_over_directions_N_per_m": -0.5, "outer_atoms_move_out_from_slab_middle_A": {"O": 0.09}}, "ground_state": {"method": "r²SCAN", "program": "dft", "energy_above_hull_meV_per_atom": 0, "magnetic_order": "none"}, "notes_on_the_results": {"notes": ["The values leave out spin–orbit coupling, which takes the crystal's gap from 1.21 to 0.94 eV, and can move both band edges."]}, "run_times": {"this_property": ["The learned potential PET-OMat, first guess at the structure, which DFT may not use (5 atoms): 7 s on 4 vCPUs (AMD EPYC).", "The learned potential PET-OMat, screening and relaxations of candidate slabs, 3 runs (at most 128 atoms): from 39 s (1 face) to 3.3 min (12 faces) on 16 vCPUs (AMD EPYC), summing to 4.8 min.", "r²SCAN relaxation in a fixed cell, 5 runs (cell with vacuum): from 16 s (20 atoms, 15 k-points, 8 steps) to 44 s (30 atoms, 10 k-points, 18 steps) on 16 vCPUs (AMD EPYC), summing to 2.5 min.", "r²SCAN single point, 4 runs (cell with vacuum): from 12 s (30 atoms, 18 k-points) to 24 s (40 atoms, 18 k-points) on 16 vCPUs, summing to 67 s.", "r²SCAN single point, 6 runs: from 6 s (5 atoms, 162 k-points) to 31 s (30 atoms, 8 k-points, cell with vacuum) on 4 vCPUs (AMD EPYC), summing to 98 s.", "r²SCAN single point with band energies, 2 runs (cell with vacuum): 30 s (30 atoms, 36 k-points, bands at 32 k-points) and 42 s (40 atoms, 18 k-points, bands at 35 k-points) on 16 vCPUs (AMD EPYC).", "r²SCAN single point with band energies, 2 runs (5 atoms, bands at 1 k-point): 4 s (72 k-points) and 6 s (147 k-points) on 4 vCPUs (AMD EPYC).", "HSE06 single point with band energies (5 atoms, 147 k-points, bands at 6 k-points): 11 s on 16 vCPUs (AMD EPYC).", "HSE06 single point, 2 runs (8 k-points, cell with vacuum): 27 s (20 atoms) and 61 s (30 atoms) on 16 vCPUs (AMD EPYC).", "Together these used 3.1 vCPU-hours.", "These runs were for 3 cuts of its faces together."]}}